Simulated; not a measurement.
{"formula": "LiPbF3", "space_group": "R3c", "property": "elastic stiffness", "method": {"name": "r²SCAN, from the stresses under strains of about 1% with the atoms relaxed, at 0 K", "program": "dft", "known_error": "In our tests of r²SCAN on semiconductors and insulators without moments, the bulk modulus was typically 6% from the measured one (167 crystals), and the shear modulus 4%, mostly too high (57)."}, "notes": ["The constants are the independent ones, in Voigt's notation, with x along a and y in the plane of a and b.", "The first three moduli are a polycrystal's, as Hill's means of Reuss's and Voigt's bounds, and they give the sound speeds and the Debye temperature. The hydrostatic bulk modulus is a single crystal's, in the limit of zero pressure. The minimum conductivity is Cahill's estimate of what vibrations alone would carry in the same solid fully disordered, at high temperature, and isn't the crystal's.", "An elastically stable crystal can still have unstable vibrations.", "The values leave out spin–orbit coupling.", "The remaining notes are on the crystal's structure and ground state.", "Without spin–orbit coupling, the gap in r²SCAN of a halide of Tl or Pb is typically about 10% too narrow.", "With spin–orbit coupling a gap in r²SCAN is usually too narrow, so it needn't be nearer the real one than the gap without."], "structure": {"cell": {"a": 5.564, "c": 13.733}, "sites": [["Li", "6a", 0, 0, 0], ["Pb", "6a", 0, 0, 0.2305], ["F", "18b", 0.0104, 0.4652, 0.2617]], "relaxed_in": "r²SCAN", "starting_structure": "a calculated one, made by putting other elements into a structure from the Materials Project or the Crystallography Open Database and relaxing it with the learned potential PET-OMat"}, "values": {"bulk_modulus_GPa": 41.9, "shear_modulus_GPa": 26.0, "young_modulus_GPa": 64.6, "poisson_ratio": 0.24, "elastically_stable": true, "elastic_constants_GPa": {"C11": 87.6, "C12": 30.1, "C13": 19.4, "C33": 69.2, "C44": 23.9, "C14": 7.2}, "density_g_per_cm3": 7.34, "hydrostatic_bulk_modulus_GPa": 41.4, "bulk_modulus_bounds_GPa": [41.4, 42.5], "shear_modulus_bounds_GPa": [24.9, 27.0], "universal_anisotropy_index": 0.44, "bulk_over_shear_modulus": 1.62, "young_moduli_along_x_y_z_GPa": [71.0, 71.0, 62.8], "linear_compressibilities_along_x_y_z_per_TPa": [6.74, 6.74, 10.7], "longitudinal_sound_speed_km_per_s": 3.23, "transverse_sound_speed_km_per_s": 1.88, "mean_sound_speed_km_per_s": 2.09, "debye_temperature_K": 269, "minimum_lattice_thermal_conductivity_W_per_m_K": 0.73}, "ground_state": {"method": "r²SCAN", "program": "dft", "energy_above_hull_meV_per_atom": 10, "magnetic_order": "none"}, "run_times": {"this_property": ["r²SCAN relaxation in a fixed cell for the elastic constants, 5 runs (10 atoms, 196 k-points): from 10 s (1 step) to 2.1 min (5 steps) on 4 vCPUs, summing to 4.2 min."]}}